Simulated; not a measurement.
{"formula": "BaGaSi", "space_group": "P-6m2", "property": "electric field gradients and quadrupole couplings", "method": {"name": "r²SCAN", "program": "dft", "known_error": "In our tests on 74 crystals, 83 quadrupole couplings of various elements lay typically 10% from the measured ones, and within 25% four times in five, though small ones can be far off."}, "notes": ["The gradients are for atoms at rest. Vzz is the tensor's principal value of largest size. A coupling is the size of eQVzz/h, for the isotope's tabulated quadrupole moment Q (Stone, IAEA, INDC(NDS)-0833, 2021)."], "caution": "Some of these results are doubtful; see the notes after them.", "values": {"sites": {"Ba": {"Vzz_1e21_V_per_m2": -1.9, "asymmetry": 0.0, "isotope": "137Ba", "quadrupole_coupling_size_MHz": 10.8, "highest_NQR_line_MHz": 5.42}, "Ga": {"Vzz_1e21_V_per_m2": 0.68, "asymmetry": 0.0, "Vzz_axis": "along c", "isotope": "69Ga", "quadrupole_coupling_size_MHz": 2.83, "highest_NQR_line_MHz": 1.41}, "Si": {"Vzz_1e21_V_per_m2": -1.66, "asymmetry": 0.0}}}, "structure": {"cell": {"a": 4.234, "c": 5.164}, "sites": [["Ba", "1a", 0, 0, 0], ["Ga", "1d", "1/3", "2/3", 0.5], ["Si", "1f", "2/3", "1/3", 0.5]], "relaxed_in": "r²SCAN", "starting_structure": "a calculated one from the Materials Project"}, "ground_state": {"method": "r²SCAN", "program": "dft", "energy_above_hull_meV_per_atom": 0, "magnetic_order": "none"}, "notes_on_the_results": {"notes": ["By Löwdin's projections, Ga's p orbital along the axis of Vzz holds 0.86 electrons, and the two across it 0.73 each on average. These counts move charge from anions to cations, so they compare only between sites with like neighbours, and to about 0.03 electron. In our tests an imbalance of under 0.2 electron followed the gradient poorly.", "At Ba and Si, a coarser mesh of k-points may change the gradient by up to a quarter, or by 0.04 × 10²¹ V/m² where it is small."]}, "run_times": {"this_property": ["r²SCAN single point with electric field gradients (3 atoms, 14,872 k-points): 13 s on 16 vCPUs (AMD EPYC).", "r²SCAN single point with electric field gradients (3 atoms, 5,776 k-points): 18 s on 4 vCPUs (AMD EPYC).", "r²SCAN single point (3 atoms, 3,328 k-points): 20 s on 4 vCPUs (AMD EPYC).", "Together these used 6.0 vCPU-minutes."]}}